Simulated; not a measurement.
{"formula": "Sr3CaPd", "space_group": "C2/m", "property": "optical response and colour of a metal", "method": {"name": "r²SCAN", "program": "dft", "known_error": "In our tests on 21 metals, its reflectance near 633 nm missed the measured one by 4 percentage points in the median, but by 19 to 28 in copper, TiN and AuAl₂, and in an earlier test by 38 in VN."}, "notes": ["The spectrum is that of independent particles, without local fields or spin–orbit coupling. The free electrons' damping isn't calculated, but taken as 0.1 eV. The transitions between bands are smeared by 0.1 eV, and their lifetimes, which would smooth peaks and dips, are left out.", "A reflectance is a flat surface's at normal incidence, and the colour is that of its mirror reflection in daylight. They and ε are means over polarisations. The film is free-standing and has that mean ε, and the sunlight is AM1.5G. The sphere is far smaller than the wavelength, and a value for a range is a mean over photon energy.", "The lowest plasmon is taken as the first energy at which ε₁ rises through zero with an ε₂ under 2, or under 5 if that zero is sharp. The strongest peak of energy loss can lie far higher."], "structure": {"cell": {"a": 14.765, "b": 8.456, "c": 7.374, "beta": 109.84}, "sites": [["Sr", "2a", 0, 0, 0], ["Sr", "2b", 0, 0.5, 0], ["Sr", "4h", 0, 0.2396, 0.5], ["Sr", "4i", 0.2507, 0, 0.5051], ["Ca", "4e", 0.25, 0.25, 0], ["Pd", "4i", 0.1355, 0, 0.7696]], "relaxed_in": "r²SCAN", "starting_structure": "a calculated one from the Open Quantum Materials Database"}, "values": {"unscreened_plasma_energy_of_free_electrons_eV": 2.24, "least_unscreened_plasma_energy_over_polarisations_eV": 1.91, "polarisation_of_plasmon_and_onset": "in the direction in which the crystal conducts best", "lowest_plasmon_eV": 4.92, "interband_onset_eV": null, "width_of_clear_window_above_plasmon_eV": 0.0, "reflectance_percent": {"450 nm": 54, "550 nm": 65, "633 nm": 70, "650 nm": 71}, "permittivity_at_633_nm": {"ε1": -8.1, "ε2": 5.7}, "interband_ε2": {"0.5 eV": 70, "0.75 eV": 38, "1 eV": 29, "1.25 eV": 20, "1.5 eV": 13, "2 eV": 5.3, "3 eV": 2.4, "5 eV": 1.6}, "plasmonic_quality_−ε1/ε2_at_633_nm": 1.4, "colour_CIELAB": {"L*": 85, "a*": -2, "b*": 11, "C*": 11}, "sunlight_absorbed_by_an_opaque_piece_percent": 34, "daylight_through_a_10_nm_film_percent": 59, "width_of_hyperbolic_range_eV": 0.0, "absorption_of_a_small_sphere_in_water_um2_per_um3": {"400 to 700 nm": 63, "700 to 1350 nm": 6.6}, "mean_interband_ε2_from_800_to_2500_nm": 30}, "ground_state": {"method": "r²SCAN", "program": "dft", "energy_above_hull_meV_per_atom": 29, "magnetic_order": "none"}, "notes_on_the_results": {"notes": ["The free electrons' plasma energy is 2.24 eV (2.4 along b, 2.3 at 20° from a and 1.9 at 40° from c). The plasmon is given for light polarised in the direction in which the crystal conducts best. With the transitions between bands, the lowest plasmon lies at 4.92 eV, where that polarisation's ε₁ rises through zero and ε₂, with the free electrons' part, is 1.6.", "Up to 8 eV, the mean ε₂ of the transitions between bands has local peaks of 3.0 at 3.6 eV and 2.1 at 5.9 eV. For light polarised in the direction in which the crystal conducts best, the ε₂ of the transitions between bands is already over 1 at 0.3 eV, the lowest energy that is looked at, so no onset is given. It is over 1 at the plasmon, so no clear window, in which it would stay under 1, opens there.", "At 633 nm, depending on the polarisation, the reflectance runs from 69 to 71%, a contrast of 2 points.", "Between 0.5 and 5 eV, a small sphere of it in water absorbs with its most prominent peak at 2.69 eV, where its cross-section for each volume is 108 μm² per μm³ and ε is −3.1 + 2.3i. The sphere's plasmon needs ε₁ near −3.5 and a small ε₂.", "From 7.07 eV to 7.27 eV, ε₁ is negative for one polarisation and positive for another, and that is the widest of several such stretches. But to count as hyperbolic it has to be larger in size than ε₂ in both, and no such range is 0.05 eV wide. Within that stretch it comes nearest at 7.14 eV, where ε is −0.07 + 1.2i at 31° from c and 0.06 + 1.2i along b."]}, "run_times": {"this_property": ["r²SCAN single point with independent-particle optics (10 atoms, 147 k-points, 221 bands, k·p interpolation between the k-points): 2.7 min on 16 vCPUs (Intel Xeon)."]}}